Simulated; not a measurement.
{"formula": "RbMgH3", "space_group": "R-3m", "property": "spin–orbit splittings at the band edges", "method": {"name": "r²SCAN with spin–orbit coupling", "program": "dft", "known_error": "In our tests on 11 semiconductors with no atom heavier than tellurium, r²SCAN's split-off energies were typically 5% under the measured ones (in Carrier and Wei, arXiv:cond-mat/0403409), while its gaps are usually too narrow, and its spin splittings have had only one test against measurement (Sakano et al., arXiv:1205.3005)."}, "notes": ["The bands, and so the gap, were made self-consistent with spin–orbit coupling, with no atom moved.", "The crystal has an inversion, which with time reversal keeps every level twofold, so no band's spins are split.", "Coordinates of k are in the reciprocal axes of the conventional cell.", "The remaining notes are on the crystal's structure and ground state.", "The gap in r²SCAN is typically 20 to 30% too narrow, by our tests."], "caution": "The crystal's structure or ground state is in some doubt; see the notes after the results.", "structure": {"cell": {"a": 5.975, "c": 22.001}, "sites": [["Rb", "3a", 0, 0, 0], ["Rb", "6c", 0, 0, 0.2143], ["Mg", "3b", 0, 0, 0.5], ["Mg", "6c", 0, 0, 0.3788], ["H", "9e", 0.5, 0, 0], ["H", "18h", 0.1428, 0.8572, 0.5589]], "relaxed_in": "r²SCAN", "starting_structure": "a calculated one from the Alexandria database"}, "values": {"r²SCAN_gap_without_the_coupling_eV": 3.43, "r²SCAN_gap_with_the_coupling_eV": 3.43, "valence_top_at": "zone-boundary point k = (0.5, 0, 0.5)", "conduction_bottom_at": "zone-boundary point k = (0, 0, 1.5)", "valence_spin_splitting_meV": 0, "valence_spin_splitting_coefficient_α_eV_Å": 0, "conduction_spin_splitting_meV": 0, "conduction_spin_splitting_coefficient_α_eV_Å": 0}, "ground_state": {"method": "r²SCAN", "program": "dft", "energy_above_hull_meV_per_atom": 6, "magnetic_order": "none"}, "notes_on_the_results": {"notes": ["Without the coupling, neither edge is a threefold level that lies clear of the other bands, so no split-off energy is given.", "The remaining notes are on the crystal's structure and ground state.", "The crystal lies 6 meV per atom above another structure of this formula, one from the Materials Project in space group P6_3/mmc."]}, "run_times": {"this_property": ["r²SCAN+SOC single point with band energies (15 atoms, 49 k-points, with a search for the band edges over many further k-points): 5 s on 16 vCPUs (Intel Xeon)."]}}